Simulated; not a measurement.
{"formula": "YMgPd2In4", "space_group": "Amm2", "property": "optical response and colour of a metal", "method": {"name": "r²SCAN", "program": "dft", "known_error": "In our tests on 21 metals, its reflectance near 633 nm missed the measured one by 4 percentage points in the median, but by 19 to 28 in copper, TiN and AuAl₂, and in an earlier test by 38 in VN."}, "notes": ["The spectrum is that of independent particles, without local fields or spin–orbit coupling. The free electrons' damping isn't calculated, but taken as 0.1 eV. The transitions between bands are smeared by 0.1 eV, and their lifetimes, which would smooth peaks and dips, are left out.", "A reflectance is a flat surface's at normal incidence, and the colour is that of its mirror reflection in daylight. They and ε are means over polarisations. The film is free-standing and has that mean ε, and the sunlight is AM1.5G. The sphere is far smaller than the wavelength, and a value for a range is a mean over photon energy.", "The lowest plasmon is taken as the first energy at which ε₁ rises through zero with an ε₂ under 2, or under 5 if that zero is sharp. The strongest peak of energy loss can lie far higher. Over 8 eV ε₁ often grazes zero, so the plasmon can be many eV wide, and another zero could have counted. Its energy hasn't been tested against measurement."], "values": {"unscreened_plasma_energy_of_free_electrons_eV": 4.46, "least_unscreened_plasma_energy_over_polarisations_eV": 3.83, "polarisation_of_plasmon_and_onset": "along b", "lowest_plasmon_eV": 12.17, "interband_onset_eV": null, "reflectance_percent": {"450 nm": 57, "550 nm": 57, "633 nm": 57, "650 nm": 57}, "permittivity_at_633_nm": {"ε1": -4.1, "ε2": 20}, "interband_ε2": {"0.5 eV": 75, "0.75 eV": 47, "1 eV": 42, "1.25 eV": 28, "1.5 eV": 21, "2 eV": 20, "3 eV": 13, "5 eV": 5.0}, "plasmonic_quality_−ε1/ε2_at_633_nm": 0.2, "colour_CIELAB": {"L*": 80, "a*": 0, "b*": 0, "C*": 0}, "sunlight_absorbed_by_an_opaque_piece_percent": 37, "daylight_through_a_10_nm_film_percent": 23, "width_of_hyperbolic_range_eV": 0.0, "absorption_of_a_small_sphere_in_water_um2_per_um3": {"400 to 700 nm": 16, "700 to 1350 nm": 5.3}, "mean_interband_ε2_from_800_to_2500_nm": 39}, "structure": {"cell": {"a": 7.628, "b": 4.39, "c": 10.251}, "sites": [["Y", "2a", 0, 0, 0], ["Mg", "2b", 0.5, 0, 0.1362], ["Pd", "2a", 0, 0, 0.2833], ["Pd", "2b", 0.5, 0, 0.8598], ["In", "4c", 0.2058, 0, 0.708], ["In", "4c", 0.3037, 0, 0.4271]], "relaxed_in": "r²SCAN", "starting_structure": "a calculated one from the Open Quantum Materials Database"}, "ground_state": {"method": "r²SCAN", "program": "dft", "energy_above_hull_meV_per_atom": 29, "magnetic_order": "none"}, "notes_on_the_results": {"notes": ["The free electrons' plasma energy is 4.46 eV (3.8 along a, 4.9 along b and 4.5 along c). The plasmon is given for light polarised along b, where the crystal conducts best. With the transitions between bands, the lowest plasmon lies at 12.17 eV, where that polarisation's ε₁ rises through zero and ε₂, with the free electrons' part, is 0.69.", "For light polarised along b, the ε₂ of the transitions between bands is already over 1 at 0.3 eV, the lowest energy that is looked at, so no onset is given. A clear window, in which it stays under 1 just above the plasmon, is looked for only where the plasmon lies under 5 eV.", "At 633 nm, by axis, ε is −1.5 + 20i along a, −1.6 + 16i along b and −9.2 + 24i along c. Depending on the polarisation, it reflects 55% along a, 52% along b and 65% along c, a contrast of 12 points by the unrounded values.", "The absorption of a small sphere of it in water has no strong, clear peak between 0.5 and 5 eV, but rises to 107 μm² per μm³ by 5 eV. The sphere's plasmon needs ε₁ near −3.5 and a small ε₂."]}, "run_times": {"this_property": ["r²SCAN single point with independent-particle optics (8 atoms, 400 k-points, 200-point k-mesh for the optics, 121 bands, k·p interpolation between the k-points): 1.7 min on 4 vCPUs (AMD EPYC)."]}}